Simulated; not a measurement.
{"formula": "Li4RhNbO6", "space_group": "C2", "property": "refractive index and optical absorption", "method": {"name": "r²SCAN by independent particles, moved to HSE06's gap, without excitons, local fields, phonons or spin–orbit coupling", "program": "dft", "known_error": "In our tests on 54 crystals with direct gaps over 1.2 eV, it missed the refractive index measured below the gap by 3% on average, while Abbe numbers were about a quarter too high, and absorption near the edge was often only half the measured."}, "notes": ["If this gap lies between the filled and the empty d levels of Rh, excitations within that shell can absorb light far below it.", "The onsets share the error of HSE06's gap. In our tests on 13 compounds of Ru, Rh or Os without moments, to which it gave under 2.3 eV, HSE06's gap was always wider than the measured one, by 0.35 eV on average.", "Coordinates of k are in the reciprocal axes of the conventional cell.", "The remaining notes are on the crystal's structure and ground state.", "In our tests on compounds of Rh, Ir, Pd, Pt or Au with oxygen or a halogen, the gap in r²SCAN was typically 30 to 50% narrower than HSE06's, which may itself be too wide."], "values": {"refractive_index_at_long_wavelengths": 2.17, "electronic_permittivity": 4.71, "refractive_index_at_589_nm": 2.24, "refractive_index_at_589_nm_by_polarisation": {"perpendicular to the ab plane": 2.11, "along b": 2.3, "along a": 2.31}, "birefringence_at_long_wavelengths": 0.168, "birefringence_at_589_nm": 0.199, "abbe_number": 22, "onset_of_direct_absorption_at_1_per_μm_eV": 4.04, "onset_above_band_gap_eV": 0.18, "onset_of_direct_absorption_at_10_per_μm_eV": 4.1, "direct_absorption_at_589_nm_per_μm": 0, "efficiency_of_an_ideal_solar_cell_0.5_μm_thick_by_direct_absorption_percent": 0.0}, "structure": {"cell": {"a": 5.071, "b": 8.793, "c": 5.157, "beta": 108.88}, "sites": [["Li", "2a", 0, 0, 0], ["Li", "2a", 0, 0.3152, 0], ["Li", "2a", 0, 0.6741, 0], ["Li", "2b", 0, 0.1616, 0.5], ["Rh", "2b", 0, 0.8291, 0.5], ["Nb", "2b", 0, 0.4955, 0.5], ["O", "4c", 0.2371, 0.6579, 0.739], ["O", "4c", 0.2429, 0.336, 0.7383], ["O", "4c", 0.2447, 0.4938, 0.2642]], "relaxed_in": "r²SCAN", "starting_structure": "a calculated one from the Open Quantum Materials Database"}, "ground_state": {"method": "r²SCAN", "program": "dft", "energy_above_hull_meV_per_atom": 14, "magnetic_order": "none"}, "notes_on_the_results": {"notes": ["Every transition is moved up by 1.46 eV, which makes the least direct gap 4.04 eV, as in HSE06. The band gap in HSE06 is 3.86 eV, and without phonons nothing is absorbed between the two.", "The transition across r²SCAN's least direct gap, at a point near k = (0.13, 0.64, 0.45), is weak: its Kane energy 2|p|²/m is 0.03 eV, as a mean over polarisations. No transition at that point up to 3.0 eV higher has a mean Kane energy of 1 eV. But absorption is strong just above that gap, so the transition across the least direct gap doesn't describe the edge.", "The polarisations' onsets lie close together: their spread, from where one reaches 1 per μm to where all do, is 0.01 eV.", "Up to 11 eV, the mean ε₂, smoothed by 0.1 eV, has peaks of 3.5 at 4.3 eV, 2.8 at 4.8 eV, 8.0 at 6.7 eV and 6.8 at 10.8 eV."]}, "run_times": {"this_property": ["HSE06 single point with band energies (12 atoms, 100 k-points, bands at 10 k-points): 17 s on 16 vCPUs (Intel Xeon).", "r²SCAN single point with independent-particle optics (12 atoms, 160 k-points, 80-point k-mesh for the optics, 78 bands, k·p interpolation between the k-points): 26 s on 4 vCPUs (AMD EPYC).", "r²SCAN single point with independent-particle optics (12 atoms, 160 k-points, 1 k-point for the optics, 28 empty bands): 14 s on 4 vCPUs (AMD EPYC).", "Together these used 7.2 vCPU-minutes."]}}